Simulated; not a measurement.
{"formula": "CoAlCl6", "space_group": "C2", "property": "spin–orbit splittings at the band edges", "method": {"name": "r²SCAN with spin–orbit coupling", "program": "dft", "known_error": "In our tests on 11 semiconductors with no atom heavier than tellurium, r²SCAN's split-off energies were typically 5% under the measured ones (in Carrier and Wei, arXiv:cond-mat/0403409), while its gaps are usually too narrow, and its spin splittings have had only one test against measurement (Sakano et al., arXiv:1205.3005)."}, "notes": ["The bands, and so the gap, were made self-consistent with spin–orbit coupling, with no atom moved.", "Coordinates of k are in the reciprocal axes of the conventional cell.", "The remaining notes are on the crystal's structure and ground state.", "In a compound of low-spin Fe, Co or Ni without moments, the gap in r²SCAN+U+rVV10 can be too wide as well as too narrow."], "values": {"r²SCAN_gap_without_the_coupling_eV": 1.88, "r²SCAN_gap_with_the_coupling_eV": 1.86, "valence_top_at": "near k = (0.2, 1, −0.09)", "conduction_bottom_at": "zone-boundary point k = (0, 1, 0.5)", "valence_spin_splitting_meV": 34, "conduction_spin_splitting_meV": 0, "conduction_spin_splitting_coefficient_α_eV_Å": "under 0.05"}, "structure": {"cell": {"a": 5.831, "b": 10.089, "c": 6.035, "beta": 108.14}, "sites": [["Co", "2a", 0, 0, 0], ["Al", "2a", 0, 0.3333, 0], ["Cl", "4c", 0.2158, 0.163, 0.2277], ["Cl", "4c", 0.2438, 0.9905, 0.7748], ["Cl", "4c", 0.2449, 0.8465, 0.226]], "relaxed_in": "r²SCAN+U+rVV10 (U = 2.3 eV on Co)", "starting_structure": "a calculated one from the Open Quantum Materials Database"}, "ground_state": {"method": "r²SCAN+U+rVV10", "program": "dft", "energy_above_hull_meV_per_atom": 39, "magnetic_order": "none"}, "notes_on_the_results": {"notes": ["Without the coupling, neither edge is a threefold level that lies clear of the other bands, so no split-off energy is given.", "Spins at the valence edge: the band's two branches lie 34 meV apart, with their spins roughly along [1 0 3]. The edge is a valley away from the k-points at which time reversal makes them meet, so it has no linear coefficient. Of such points the band comes nearest to the edge at the zone-boundary point k = (0, 1, 0), 14 meV lower, near which its branches part by 2αk, with α of 0.08 eV Å roughly along [1 0 0] and next to nothing across it.", "Spins at the conduction edge: the band's two branches lie within 1 meV of each other. Near the zone-boundary point k = (0, 1, 0.5) they have no splitting that is linear in k, or one with a coefficient under 0.05 eV Å. The fit gives about 0.012, which is too small to be resolved here."]}, "run_times": {"this_property": ["r²SCAN single point, 2 runs (8 atoms): 7 s (63 k-points) and 16 s (240 k-points) on 4 vCPUs (AMD EPYC).", "r²SCAN single point with band energies, 2 runs (8 atoms, 63 k-points): 9 s (bands at 19 k-points) and 18 s (bands at 95 k-points) on 4 vCPUs (AMD EPYC).", "r²SCAN+SOC single point with band energies (8 atoms, 63 k-points, with a search for the band edges over many further k-points): 21 s on 16 vCPUs (AMD EPYC).", "Together these used 8.9 vCPU-minutes."]}}